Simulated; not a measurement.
{"formula": "Ca3Mg4Si4", "space_group": "Immm", "property": "optical response and colour of a metal", "method": {"name": "r²SCAN", "program": "dft", "known_error": "In our tests on 21 metals, its reflectance near 633 nm missed the measured one by 4 percentage points in the median, but by 19 to 28 in copper, TiN and AuAl₂, and in an earlier test by 38 in VN."}, "notes": ["The spectrum is that of independent particles, without local fields or spin–orbit coupling. The free electrons' damping isn't calculated, but taken as 0.1 eV. The transitions between bands are smeared by 0.1 eV, and their lifetimes, which would smooth peaks and dips, are left out.", "A reflectance is a flat surface's at normal incidence, and the colour is that of its mirror reflection in daylight. They and ε are means over polarisations. The film is free-standing and has that mean ε, and the sunlight is AM1.5G. The sphere is far smaller than the wavelength, and a value for a range is a mean over photon energy."], "caution": "Some of these results are doubtful; see the notes after them.", "structure": {"cell": {"a": 4.481, "b": 7.244, "c": 14.842}, "sites": [["Ca", "2a", 0, 0, 0], ["Ca", "4j", 0.5, 0, 0.3851], ["Mg", "8l", 0, 0.2976, 0.3285], ["Si", "4h", 0, 0.1711, 0.5], ["Si", "4i", 0, 0, 0.216]], "relaxed_in": "r²SCAN", "starting_structure": "a calculated one from the Alexandria database"}, "values": {"unscreened_plasma_energy_of_free_electrons_eV": null, "polarisation_of_plasmon_and_onset": "none, as they are those of the mean ε", "lowest_plasmon_eV": null, "interband_onset_eV": 0.37, "reflectance_percent": {"450 nm": 59, "550 nm": 54, "633 nm": 50, "650 nm": 49}, "permittivity_at_633_nm": {"ε1": 26, "ε2": 17}, "interband_ε2": {"0.5 eV": 2.3, "0.75 eV": 1.3, "1 eV": 2.1, "1.25 eV": 2.6, "1.5 eV": 5.5, "2 eV": 18, "3 eV": 22, "5 eV": 5.1}, "colour_CIELAB": {"L*": 78, "a*": -2, "b*": -5, "C*": 6}, "sunlight_absorbed_by_an_opaque_piece_percent": 53, "daylight_through_a_10_nm_film_percent": 15, "width_of_hyperbolic_range_eV": 0.13, "absorption_of_a_small_sphere_in_water_um2_per_um3": {"400 to 700 nm": 7.0, "700 to 1350 nm": 0.96}, "mean_interband_ε2_from_800_to_2500_nm": 2.5}, "ground_state": {"method": "r²SCAN", "program": "dft", "energy_above_hull_meV_per_atom": 16, "magnetic_order": "none"}, "notes_on_the_results": {"notes": ["In this method it is a semimetal, whose few free carriers depend on how the Fermi level is smeared. Their plasma energy comes out about 1.4 eV (2.0 along a, 1.0 along b and 0.7 along c), which is too rough to count as a value, and the plasmon gets none either.", "Up to 8 eV, the mean ε₂ of the transitions between bands has local peaks of 2.2 at 0.6 eV and 36 at 2.5 eV. It first reaches 1 at 0.37 eV.", "At 633 nm, depending on the polarisation, it reflects 47% along a, 53% along b and 48% along c, a contrast of 6 points.", "The absorption of a small sphere of it in water has no strong, clear peak between 0.5 and 5 eV, but rises to 106 μm² per μm³ by 5 eV. The sphere's plasmon needs ε₁ near −3.5 and a small ε₂.", "From 0.3 eV, the lowest energy that is looked at, to 0.43 eV the crystal is hyperbolic: ε₁ is negative for one polarisation and positive for another, and in both larger in size than ε₂. The loss matters least at 0.30 eV, where ε is −28 + 14i along a, 10 + 4.0i along b and 13 + 2.0i along c. Its upper end is set by the negative ε₁, and just beyond it ε is −5.0 + 5.5i along a."]}, "run_times": {"this_property": ["r²SCAN single point with independent-particle optics (11 atoms, 240 k-points, 60-point k-mesh for the optics, 128 bands, k·p interpolation between the k-points): 62 s on 4 vCPUs (AMD EPYC)."]}}